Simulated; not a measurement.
{"formula": "Sc3NiGa3Sn2", "space_group": "P-62m", "property": "Mössbauer parameters", "of": {"nucleus": "119Sn"}, "method": {"name": "r²SCAN", "program": "dft", "known_error": "In our tests its isomer shifts missed 27 measured ones by 0.12 mm/s on average, and its splittings were typically a quarter off, and too large for tin(II)."}, "notes": ["The parameters are for atoms at rest. Velocities are for the γ ray of 23.87 keV. The splitting has the sign of eQVzz, for the excited level's tabulated quadrupole moment Q of −132 mb (Stone, IAEA, INDC(NDS)-0833, 2021).", "The isomer shift is against CaSnO₃ or SnO₂, from the density at the nucleus by a straight line that is fitted to the measured shifts of 27 sites. How well it ranks similar crystals hasn't been tested.", "Spin–orbit coupling is left out, which can move the gradients at and beside Sn. In our tests it moved some heavy elements' by next to nothing, and Bi's in Bi₂Se₃ by over half."], "structure": {"cell": {"a": 7.015, "c": 4.033}, "sites": [["Sc", "3f", 0.3718, 0, 0], ["Ni", "1a", 0, 0, 0], ["Ga", "3g", 0.7772, 0, 0.5], ["Sn", "2d", "1/3", "2/3", 0.5]], "relaxed_in": "r²SCAN", "starting_structure": "a calculated one from the Alexandria database"}, "values": {"sites": {"Sn": {"isomer_shift_mm_per_s": 1.81, "quadrupole_splitting_mm_per_s": 1.15, "Vzz_1e21_V_per_m2": -13.9, "asymmetry": 0, "Vzz_axis": "along c"}}}, "ground_state": {"method": "r²SCAN", "program": "dft", "energy_above_hull_meV_per_atom": 79, "magnetic_order": "none"}, "notes_on_the_results": {"notes": ["By Löwdin's projections, Sn's valence shell holds 1.30 s and 3.13 p electrons, of which the p orbital along the axis of Vzz holds 1.19 electrons, and the two across it 0.97 each on average. These counts move charge from anions to cations, so they compare only between sites with like neighbours, and to about 0.03 electron. In our tests such counts followed large changes of a gradient, but not always those of about 10%. In a few test crystals an s electron was worth about +3.6 mm/s of shift, and a p electron −0.4."]}, "run_times": {"this_property": ["r²SCAN single point with electric field gradients (9 atoms, 2,880 k-points): 41 s on 16 vCPUs (Intel Xeon).", "r²SCAN single point with electric field gradients (9 atoms, 1,296 k-points): 79 s on 4 vCPUs (Intel Xeon).", "r²SCAN single point (9 atoms, 588 k-points): 55 s on 4 vCPUs (Intel Xeon).", "Together these used 20 vCPU-minutes."]}}